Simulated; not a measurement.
{"what": "The passage of one K atom through monolayer 1H-WSe₂ with two Se vacancies, one in each face and as close as they can be.", "series": ["Metals through monolayer 1H-WSe₂ with two Se vacancies, one in each face and as close as they can be (the metal changes)", "K through openings in monolayer 1H-WSe₂ (the opening changes)", "K through sheets with two chalcogen vacancies, one in each face and as close as they can be (the sheet changes)"], "method": "Plane-wave PAW DFT in our DFT code, with a smooth cutoff about 450 eV, Gaussian smearing of 0.01 eV, a dipole correction and a search for lower electronic states at each minimum and top. Structures, and every value that names no other method, are from r²SCAN+rVV10 on Γ alone, at its own lattice constant. The values of HSE06+rVV10, rev-vdW-DF2, RPBE are single points at those structures, and not their own minima or saddles. HSE06's rVV10 has our DFT code's own fitted damping. RPBE has no dispersion. Each value under energies includes the change that r²SCAN+rVV10 gave on a Γ-centred 3×3 k-mesh. The periodic cell is neutral, with one guest, and the sheet free-standing, with no substrate, metal film or field. Energies are static, with no zero-point or thermal terms, and with collinear spin and no spin–orbit coupling.", "search": "The learned potential PET-MAD-S 1.6 proposed the structures: it dropped the atom on up to ten spots of each face (or of one, where they're alike) and put it at 16 random places in the sheet, all within 2.5 Å of the defect's middle, and relaxed 13 ways through, of which 3 had their minima relaxed in DFT. The minima and tops given here were then relaxed in r²SCAN+rVV10, with every atom free and the cell fixed, the tops by a climbing elastic band. The atom was also dropped into the widest channel in r²SCAN+rVV10 itself. The path is the lowest over all those hops, which may be joined through copies by symmetry. Hops that looked far lower than the highest weren't climbed. No path was tried on which the atom stays behind in place of one of the sheet's, so a lower route may exist.", "lab_check": "The barriers are unchecked, as we found no measured one for a metal's passage through a known opening. Against related measurements, mostly on supported sheets or bulk crystals, r²SCAN+rVV10 missed two of our marks. Taking a top under the free atom's energy plus 0.3 eV as passable, it gave 4 of 5 reported outcomes (3 of them inferred with DFT's help), but not the only one that was blocked, Au at bilayer silica. For K on graphene it gave a binding 46% (0.46 eV) stronger, and a height just over 7% lower, than those on graphite, against marks of 25% and 7%. It met our marks on 6 bond lengths in graphene's holes (1.2% off on average; 4 are EXAFS fits of N-doped carbon powders) and on adatoms' sites and magnetism (5 of 6 right, but not Co's site).", "known_errors": "The search can miss a lower path or minimum. A second one, with other random starts and twice the effort, moved 5 of 58 random cases' barriers by over 0.1 eV: one down by 0.4 eV (53%), and four up by 8 to 14%. Another learned potential led DFT to a barrier over 0.1 eV lower in 2 of 27 (by 4 to 5%), and to such a deeper minimum in 1 of 28 (by 7% of its binding). Cells about twice as large moved 10 barriers by 0.05 eV on average (1.5% of their mean, but 45% of the smallest), and their binding energies by up to 7%, though the cases that depend most on the k-mesh weren't among them. In 4 cases VASP, on the same structures, differed by up to 0.02 eV in the barrier (at most 8%) and up to 0.13 eV in the binding energy (29% of that one).", "definitions": "A minimum counts if the guest has pulled none of the sheet's atoms from its place and lies within 3.3 Å of the defect's axis, or else only where no other was found. A landing is the lowest such one that an atom dropped from that side relaxed into, which can lie within the sheet, or at which the proposed paths stopped at over 2.2 Å from the middle on that side, if the way from there has the same top. A barrier is the path's top over that landing, so it leaves out the energy to get away again afterwards. The binding energy is the free atom's and the empty sheet's, less that of the deepest minimum that counts, which needn't lie on the path. A height is over the sheet's middle plane, as that lies about the atom. The solid metal is bcc K.", "doubts": ["Some of these results are doubtful; see the notes after them."], "empty_sheet": {"cell": "W27Se52", "unstrained_lattice_constant_A": 3.299, "faces_are_alike": true, "widest_straight_channel_radius_to_the_nuclei_A": 1.79, "cell_moment_muB": {"r²SCAN+rVV10": 0.0, "HSE06+rVV10": 0.0, "rev-vdW-DF2": 0.0, "RPBE": 0.0}, "highest_filled_and_lowest_empty_level_from_the_upper_vacuum_eV": {"r²SCAN+rVV10": [-5.39, -4.09], "HSE06+rVV10": [-5.62, -3.93]}, "about": "This is the lowest form that was found from starts near the plain cut. One whose atoms have hopped to other sites could be lower.", "largest_move_as_the_opening_relaxed_A": 0.29}, "free_atom_moment_muB": {"r²SCAN+rVV10": 1.0, "HSE06+rVV10": 1.0, "rev-vdW-DF2": 1.0, "RPBE": 1.0}, "outcome": "The highest hop stays outside the sheet, on one face, so the crossing itself is easier than the barrier.", "energies": {"barrier_from_above_eV": {"r²SCAN+rVV10": 6.04, "HSE06+rVV10": 5.49, "rev-vdW-DF2": 6.36, "RPBE": 6.64}, "binding_energy_eV": {"r²SCAN+rVV10": 2.4, "HSE06+rVV10": 2.41, "rev-vdW-DF2": 2.06, "RPBE": 1.66}, "top_over_the_free_atom_eV": {"r²SCAN+rVV10": 3.64, "HSE06+rVV10": 3.08, "rev-vdW-DF2": 4.3, "RPBE": 4.99}, "deepest_minimum_over_the_solid_metal_eV": {"r²SCAN+rVV10": -1.48}, "top_over_the_solid_metal_eV": {"r²SCAN+rVV10": 4.56}, "deepest_minimum_over_an_adatom_on_the_perfect_sheet_eV": {"r²SCAN+rVV10": -1.18, "HSE06+rVV10": -1.27, "rev-vdW-DF2": -1.17, "RPBE": -1.19}, "top_over_an_adatom_on_the_perfect_sheet_eV": {"r²SCAN+rVV10": 4.86, "HSE06+rVV10": 4.22, "rev-vdW-DF2": 5.19, "RPBE": 5.45}}, "agreement": {"barrier_from_above": "The 4 functionals span 1.15 eV (19% of r²SCAN+rVV10's value), and agree on the sign.", "binding_energy": "The 4 functionals span 0.75 eV (31% of r²SCAN+rVV10's value), and agree on the sign.", "top_over_the_free_atom": "The 4 functionals span 1.91 eV (52% of r²SCAN+rVV10's value), and agree on the sign."}, "rates": {"about": "log₁₀ of the passages a second of an atom at the upper landing, by Arrhenius's law with an assumed, and not calculated, attempt frequency of 10¹³ per second. It leaves out getting away on the far side, and the atom's leaving by easier ways.", "at_100_C": {"r²SCAN+rVV10": -68.6, "HSE06+rVV10": -61.1, "rev-vdW-DF2": -72.9, "RPBE": -76.7, "spread_in_decades": 15.5}, "at_400_C": {"r²SCAN+rVV10": -32.2, "HSE06+rVV10": -28.1, "rev-vdW-DF2": -34.6, "RPBE": -36.7, "spread_in_decades": 8.6}}, "landing_from_above": {"height_A": 3.35, "nearest_neighbours_A": {"Se": [3.56, 3.57, 3.58, 3.59, 3.62, 3.62], "W": [3.7, 3.74, 3.74]}, "guest_hirshfeld_moment_muB": 0.01, "guest_bader_charge_e": 0.87, "largest_move_of_a_sheet_atom_A": 0.11, "cell_moment_muB": {"r²SCAN+rVV10": 1.0, "HSE06+rVV10": 1.0, "rev-vdW-DF2": 1.0, "RPBE": 1.0}, "highest_filled_and_lowest_empty_level_from_the_upper_vacuum_eV": {"r²SCAN+rVV10": [-3.96, -3.52], "HSE06+rVV10": [-4.24, -3.38]}}, "top_of_the_path": {"height_A": 2.27, "nearest_neighbours_A": {"Se": [3.41, 3.42, 3.44, 3.45, 3.45, 3.46], "W": [3.65]}, "guest_hirshfeld_moment_muB": 0.0, "guest_bader_charge_e": 0.84, "sheet_bonds_opened": ["W–W from 2.80 to 5.28 Å", "W–W from 2.80 to 5.62 Å", "W–W from 2.81 to 5.26 Å"], "sheet_bonds_made": ["Se–W from 4.40 to 2.72 Å", "Se–W from 4.40 to 2.72 Å", "Se–W from 4.40 to 2.73 Å", "Se–W from 4.40 to 2.73 Å"], "largest_move_of_a_sheet_atom_A": 1.63, "cell_moment_muB": {"r²SCAN+rVV10": 1.0, "HSE06+rVV10": 1.0, "rev-vdW-DF2": 1.0, "RPBE": 3.0}, "highest_filled_and_lowest_empty_level_from_the_upper_vacuum_eV": {"r²SCAN+rVV10": [-4.14, -3.88], "HSE06+rVV10": [-4.36, -3.79]}, "energy_of_bending_the_sheet_alone_eV": 6.13}, "path": {"about": "From above to below, in r²SCAN+rVV10, without the finer mesh. Energies count from the landing from above, and the images' include the smearing's entropy.", "steps": [{"minimum_eV": 0.0, "height_A": 3.35, "nearest_neighbours_A": {"Se": [3.56, 3.57, 3.58, 3.59, 3.62, 3.62], "W": [3.7, 3.74, 3.74]}}, {"hop": "climbed", "top_eV": 5.55, "images_height_A": [3.35, 3.22, 3.16, 3.06, 2.77, 2.65, 2.62], "images_eV": [0.0, 0.31, 2.49, 3.05, 4.39, 5.55, 5.26], "images_cell_moment_muB": [1.0, 1.0, 1.0, 1.0, 1.0, 1.0, 3.0]}, {"minimum_eV": 5.26, "height_A": 2.62, "nearest_neighbours_A": {"Se": [3.37, 3.37], "W": [3.52]}}, {"hop": "climbed", "top_eV": 5.97, "images_height_A": [2.62, 2.35, 2.27, 2.23, 1.9], "images_eV": [5.26, 5.43, 5.97, 5.73, 5.67], "images_cell_moment_muB": [3.0, 3.0, 3.0, 1.0, 1.0]}, {"minimum_eV": 5.67, "height_A": 1.9, "nearest_neighbours_A": {"Se": [3.4, 3.41, 3.42, 3.42, 3.42, 3.42], "W": [3.74, 3.77, 3.78]}}, {"hop": "climbed", "top_eV": 5.86, "images_height_A": [1.9, 1.31, 0.59, -0.0, -0.6, -1.31, -1.9], "images_eV": [5.67, 5.72, 5.82, 5.86, 5.82, 5.72, 5.67], "images_cell_moment_muB": [1.0, 1.0, 1.0, 1.0, 1.0, 1.0, 1.0]}, {"minimum_eV": 5.67, "height_A": -1.9, "nearest_neighbours_A": {"Se": [3.4, 3.41, 3.42, 3.42, 3.42, 3.42], "W": [3.74, 3.77, 3.78]}}, {"hop": "a copy of another by symmetry", "top_eV": 5.97, "images_height_A": [-1.9, -2.23, -2.27, -2.35, -2.62], "images_eV": [5.67, 5.73, 5.97, 5.43, 5.26], "images_cell_moment_muB": [1.0, 1.0, 3.0, 3.0, 3.0]}, {"minimum_eV": 5.26, "height_A": -2.62, "nearest_neighbours_A": {"Se": [3.37, 3.37], "W": [3.52]}}, {"hop": "climbed", "top_eV": 5.55, "images_height_A": [-2.62, -2.65, -2.81, -3.1, -3.16, -3.3, -3.35], "images_eV": [5.26, 5.55, 4.12, 3.04, 1.81, 0.05, 0.0], "images_cell_moment_muB": [3.0, 1.0, 1.0, 1.0, 1.0, 1.0, 1.0]}, {"minimum_eV": 0.0, "height_A": -3.35, "nearest_neighbours_A": {"Se": [3.56, 3.57, 3.58, 3.59, 3.62, 3.62], "W": [3.7, 3.74, 3.74]}}], "crosses_this_far_from_the_axis_A": 0.0, "higher_paths_tops_eV": [6.24, 6.42]}, "structures": {"about": "Cartesian positions in Å, from r²SCAN+rVV10, of the guest and of 24 of the sheet's atoms about its way.", "cell": [[14.846, 8.572, 0.0], [-14.846, 8.572, 0.0], [0.0, 0.0, 17.0]], "empty": ["W 3.25 -1.87 0.00", "W 1.40 0.81 0.00", "Se 3.16 0.02 1.65", "Se 3.16 0.02 -1.65", "W 4.89 0.95 0.00", "W -1.40 0.81 0.00", "W -3.27 3.76 0.00", "Se -1.59 2.73 1.65", "Se -1.59 2.73 -1.65", "W 0.00 3.75 0.00", "Se 1.59 2.73 1.65", "Se 1.59 2.73 -1.65", "W 3.27 3.76 0.00", "W -1.62 -4.71 0.00", "W -3.25 -1.87 0.00", "Se -1.56 -2.74 1.65", "Se -1.56 -2.74 -1.65", "W 1.62 -4.71 0.00", "W 0.00 -1.62 0.00", "Se 1.56 -2.74 1.65", "Se 1.56 -2.74 -1.65", "W -4.89 0.95 0.00", "Se -3.16 0.02 1.65", "Se -3.16 0.02 -1.65"], "landing_from_above": ["K 0.02 -0.01 3.34", "W 3.24 -1.87 0.00", "W 1.40 0.91 -0.01", "Se 3.15 0.03 1.64", "Se 3.16 0.03 -1.65", "W 4.89 0.96 0.00", "W -1.36 0.78 -0.01", "W -3.26 3.75 0.00", "Se -1.57 2.73 1.65", "Se -1.57 2.73 -1.65", "W 0.02 3.78 0.00", "Se 1.61 2.78 1.67", "Se 1.61 2.78 -1.67", "W 3.28 3.78 0.00", "W -1.63 -4.73 0.00", "W -3.26 -1.91 0.00", "Se -1.60 -2.78 1.67", "Se -1.60 -2.79 -1.68", "W 1.61 -4.72 0.00", "W -0.10 -1.66 -0.01", "Se 1.55 -2.74 1.64", "Se 1.55 -2.75 -1.65", "W -4.88 0.94 0.00", "Se -3.15 -0.01 1.65", "Se -3.15 0.00 -1.65"], "top_of_the_path": ["K -0.01 -0.03 2.28", "W 3.55 -2.04 0.01", "W 2.82 1.62 0.00", "Se 3.38 -0.14 1.70", "Se 3.36 -0.15 -1.67", "W 5.18 0.65 0.00", "W -2.46 1.41 -0.02", "W -3.16 4.02 0.00", "Se -1.57 3.01 1.73", "Se -1.55 2.98 -1.74", "W -0.05 4.01 0.00", "Se 1.56 3.00 1.69", "Se 1.55 2.98 -1.68", "W 3.14 4.17 0.00", "W -2.04 -4.81 0.00", "W -3.49 -1.96 0.00", "Se -1.84 -2.86 1.70", "Se -1.81 -2.84 -1.67", "W 2.03 -4.80 0.01", "W -0.01 -3.23 0.01", "Se 1.82 -2.84 1.70", "Se 1.80 -2.82 -1.67", "W -5.07 0.73 0.00", "Se -3.41 -0.14 1.74", "Se -3.37 -0.14 -1.74"]}, "notes_on_the_results": {"doubts": ["The top is a crossing of two electronic states, and not a smooth saddle. Other functionals would put that crossing elsewhere, so their single points there are probably too low."]}, "run_times": ["relaxation with r²SCAN+rVV10 in our DFT code (3 atoms): 8 s on 8 vCPUs (AMD EPYC).", "starting structures, relaxed by the learned potential PET-MAD-S 1.6 (79 atoms): 44 s on 4 vCPUs (AMD EPYC).", "r²SCAN+rVV10 relaxations in our DFT code, with searches for lower electronic states, 20 runs (79 to 80 atoms): 139 to 2,017 s each on 16 vCPUs (AMD EPYC, Intel Xeon).", "a search for resting places and paths, by the learned potential PET-MAD-S 1.6 (80 atoms): 1,500 s on 8 vCPUs (AMD EPYC).", "r²SCAN+rVV10 climbing elastic band in our DFT code, with a search for lower electronic states at its top, 7 runs (80 atoms): 1,156 to 3,205 s each on 16 vCPUs (AMD EPYC).", "single points in our DFT code, with searches for lower electronic states, by r²SCAN+rVV10, rev-vdW-DF2, RPBE, 4 runs (1 to 80 atoms): 61 to 3,737 s each on 16 vCPUs (AMD EPYC, Intel Xeon).", "HSE06+rVV10 single point in our DFT code, started from r²SCAN+rVV10's, with searches for lower electronic states, 4 runs (1 to 80 atoms): 13 to 144 s each on one H200.", "single points in our DFT code, with searches for lower electronic states, by r²SCAN+rVV10 (79 atoms): 466 s on 16 vCPUs (AMD EPYC).", "r²SCAN+rVV10 relaxation of the solid metal in our DFT code (1 atoms): 17 s on 8 vCPUs (AMD EPYC)."]}